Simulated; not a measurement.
{"material": "amorphous Hf₀.₇Ge₀.₃O₂ on 4H-SiC", "family": "amorphous insulators on GaN and silicon carbide", "design": {"channel": "4H-SiC", "host": "Hf", "guest": "Ge", "share": 0.3, "nitrogen": 0}, "what": "one cell of amorphous Hf₀.₇Ge₀.₃O₂", "formula": "Hf24Ge10O68", "method": "Quenched from the melt with the learned potential PET-MAD, which also gave the vibrations, and relaxed with its cell in r²SCAN (our DFT code). The gap with vibrations is from one snapshot, so its difference from the gap at rest is noisy. A gap is at Γ. It passes over one filled level for every 20 anions, and up to as many empty ones that are spread over fewer than ten atoms. The optical permittivity is from r²SCAN in VASP.", "check_against_measurements": {"summary": "Barriers for holes were compared with 18 photoemission values from three groups, mostly of simple oxides on GaN. A change of insulator within one group's values was 0.63 eV off, against 1.03 eV for predicting no change, but among the metal oxides alone it was hardly better than predicting no change. Barriers for electrons failed the same check (1.6 eV off, no better than no change), and oxynitrides, the interface's own dipole and the other properties are unchecked.", "properties": {"barrier for holes": {"bar": "missed, with an error in a change of 0.63 eV, where 0.5 was allowed and predicting no change gives 1.03", "least_change_taken_as_resolved": "0.65 eV"}}, "failed": {"barrier for electrons": "an error in a change of 1.63 eV, against a bar of 0.50 and 1.60 for predicting no change"}}, "known_limit": "Against 12 measured cases on GaN and SiC, ten of this method's conduction edges were within about 0.8 eV, as often high as low. MgO's was about 3 eV too low, and that of an oxide of Al and Ti 1.5 eV too high. So a change in the barrier for electrons between insulators was no better than predicting none.", "caveats": ["By our own rule, a cell is partly crystallised if its cations' strongest Bragg peak is over half a perfect crystal's. Glassy ones have 0.15 to 0.4 of it, and some lie between.", "The hybrid's gaps of these glasses can miss those of real films by about 2 eV either way. Silica's is 9.9 eV against a measured 8.9 (Afanas'ev and Stesmans, 2000), and MgO's barriers on GaN are 2.3 eV for holes and 0.1 for electrons, against a measured 1.2 and 2.8 (Supardan and colleagues, 2019)."], "quench_ps": 13.8, "partly_crystallised": false, "density_g_cm3": 7.319, "optical_permittivity_zz": 3.675, "gap_ev": {"r2scan": 4.156, "hse06": 5.251, "dielectric_dependent_pbe0": 6.221, "dielectric_dependent_pbe0_with_vibrations": 6.041}, "cations": {"Ge": {"anions_around": 4.3, "median_bond_angstrom": 1.775}, "Hf": {"anions_around": 6.125, "median_bond_angstrom": 2.101}}, "largest_force_left_ev_angstrom": 0.016, "structure_from_learned_potential": {"lattice_angstrom": [[11.172, 0.0, 0.0], [0.0, 11.172, 0.0], [0.0, 0.0, 11.172]], "sites_fractional": [["O", 0.9191, 0.3573, 0.5568], ["O", 0.0881, 0.2952, 0.3264], ["O", 0.401, 0.1727, 0.3205], ["O", 0.5554, 0.6059, 0.9784], ["Hf", 0.699, 0.2935, 0.1981], ["Hf", 0.008, 0.4155, 0.7235], ["O", 0.8696, 0.0746, 0.8477], ["Hf", 0.2408, 0.2904, 0.8151], ["O", 0.6107, 0.0795, 0.8527], ["O", 0.0613, 0.2359, 0.7401], ["Ge", 0.998, 0.1737, 0.8756], ["O", 0.0026, 0.1248, 0.0519], ["Hf", 0.7565, 0.6075, 0.1689], ["O", 0.6639, 0.625, 0.7619], ["O", 0.2939, 0.5263, 0.4754], ["Ge", 0.0094, 0.4009, 0.2368], ["Hf", 0.1743, 0.0324, 0.0609], ["Hf", 0.4043, 0.6781, 0.4975], ["O", 0.8308, 0.0359, 0.2518], ["Hf", 0.545, 0.1111, 0.4066], ["O", 0.4624, 0.8206, 0.6051], ["Hf", 0.3105, 0.9315, 0.6037], ["O", 0.523, 0.2723, 0.1144], ["Ge", 0.6294, 0.5643, 0.6219], ["O", 0.0654, 0.9073, 0.1509], ["O", 0.0201, 0.7857, 0.3812], ["O", 0.4732, 0.5286, 0.6163], ["O", 0.9181, 0.6861, 0.1497], ["O", 0.5829, 0.0608, 0.2185], ["O", 0.8575, 0.6877, 0.5629], ["O", 0.6177, 0.3607, 0.911], ["O", 0.2269, 0.7908, 0.6848], ["O", 0.3237, 0.6378, 0.9222], ["Ge", 0.475, 0.9741, 0.8884], ["O", 0.9003, 0.3036, 0.8806], ["O", 0.7787, 0.8667, 0.4266], ["O", 0.7566, 0.1769, 0.0605], ["O", 0.3802, 0.0415, 0.9976], ["O", 0.097, 0.4476, 0.1213], ["O", 0.1143, 0.0332, 0.3989], ["Hf", 0.2143, 0.7692, 0.8537], ["Hf", 0.7781, 0.2408, 0.539], ["Ge", 0.0412, 0.0422, 0.5449], ["Ge", 0.3678, 0.6637, 0.2058], ["O", 0.1333, 0.9054, 0.9333], ["O", 0.2866, 0.825, 0.4501], ["O", 0.36, 0.5249, 0.1298], ["Hf", 0.7544, 0.9252, 0.8639], ["O", 0.0959, 0.6662, 0.9543], ["Hf", 0.5304, 0.1442, 0.6737], ["Hf", 0.2078, 0.5142, 0.0038], ["O", 0.9784, 0.9065, 0.5941], ["O", 0.2668, 0.9917, 0.2222], ["O", 0.7924, 0.5565, 0.3341], ["O", 0.6995, 0.2415, 0.7015], ["O", 0.2674, 0.2874, 0.4591], ["O", 0.4551, 0.6601, 0.333], ["O", 0.4032, 0.2692, 0.7279], ["Hf", 0.3845, 0.3709, 0.574], ["Ge", 0.8668, 0.0675, 0.1062], ["O", 0.5237, 0.2678, 0.5287], ["O", 0.1294, 0.4312, 0.8636], ["O", 0.5889, 0.8678, 0.9371], ["Ge", 0.7924, 0.613, 0.8565], ["O", 0.3856, 0.8358, 0.8777], ["O", 0.2463, 0.1931, 0.1461], ["O", 0.8393, 0.9278, 0.0379], ["O", 0.8868, 0.5297, 0.7682], ["Ge", 0.463, 0.7277, 0.9685], ["Hf", 0.1638, 0.8564, 0.3076], ["O", 0.424, 0.0623, 0.5359], ["O", 0.6071, 0.6808, 0.5159], ["O", 0.337, 0.3819, 0.9469], ["O", 0.6352, 0.4566, 0.1634], ["O", 0.8673, 0.3518, 0.2014], ["O", 0.2202, 0.7071, 0.2278], ["Hf", 0.6335, 0.8597, 0.5511], ["O", 0.8485, 0.7642, 0.8853], ["O", 0.0504, 0.5306, 0.5874], ["Hf", 0.9812, 0.7899, 0.0338], ["O", 0.4144, 0.0195, 0.7502], ["Hf", 0.4278, 0.1309, 0.1476], ["O", 0.6925, 0.2368, 0.3693], ["O", 0.9135, 0.1295, 0.5324], ["O", 0.0199, 0.5038, 0.3586], ["O", 0.6568, 0.0721, 0.5533], ["O", 0.4259, 0.7772, 0.1127], ["Hf", 0.8769, 0.5306, 0.4846], ["Hf", 0.7322, 0.2363, 0.8786], ["Hf", 0.5036, 0.4374, 0.0239], ["Hf", 0.2189, 0.168, 0.3255], ["O", 0.7184, 0.886, 0.7012], ["Ge", 0.9146, 0.8111, 0.4895], ["O", 0.6766, 0.763, 0.186], ["O", 0.5649, 0.9257, 0.3926], ["O", 0.1605, 0.1549, 0.9129], ["O", 0.7196, 0.455, 0.5585], ["O", 0.7866, 0.5519, 0.9962], ["Hf", 0.1451, 0.4296, 0.4739], ["O", 0.2137, 0.3823, 0.6553], ["Hf", 0.695, 0.9133, 0.2672], ["O", 0.1734, 0.0489, 0.6266]]}, "structure_after_r2scan": {"lattice_angstrom": [[10.941, -0.159, -0.222], [-0.159, 10.935, -0.015], [-0.222, -0.015, 11.571]], "sites_fractional": [["O", 0.929, 0.3628, 0.5381], ["O", 0.0919, 0.2957, 0.3124], ["O", 0.4055, 0.1829, 0.3209], ["O", 0.5669, 0.6116, 0.0143], ["Hf", 0.6921, 0.269, 0.2042], ["Hf", 0.0231, 0.4344, 0.6996], ["O", 0.8655, 0.0759, 0.8483], ["Hf", 0.2365, 0.2884, 0.8061], ["O", 0.6092, 0.0784, 0.8498], ["O", 0.0406, 0.2487, 0.7423], ["Ge", 0.9912, 0.1836, 0.877], ["O", 0.0041, 0.1258, 0.0568], ["Hf", 0.7422, 0.6083, 0.1532], ["O", 0.6671, 0.609, 0.7626], ["O", 0.2953, 0.5239, 0.4695], ["Ge", 0.0059, 0.3972, 0.2236], ["Hf", 0.1686, 0.0338, 0.0602], ["Hf", 0.4078, 0.6792, 0.49], ["O", 0.8363, 0.0371, 0.2462], ["Hf", 0.5415, 0.1164, 0.4172], ["O", 0.4616, 0.8243, 0.6043], ["Hf", 0.3041, 0.9296, 0.6073], ["O", 0.5142, 0.2614, 0.1113], ["Ge", 0.6376, 0.5667, 0.6184], ["O", 0.0673, 0.905, 0.1513], ["O", 0.009, 0.7868, 0.3734], ["O", 0.4771, 0.5309, 0.6107], ["O", 0.9135, 0.6771, 0.1431], ["O", 0.5917, 0.0743, 0.233], ["O", 0.8585, 0.6857, 0.5521], ["O", 0.6024, 0.3579, 0.9104], ["O", 0.2196, 0.7963, 0.696], ["O", 0.3329, 0.631, 0.9265], ["Ge", 0.473, 0.9777, 0.8898], ["O", 0.8976, 0.3055, 0.9116], ["O", 0.7816, 0.8816, 0.4383], ["O", 0.7449, 0.1632, 0.0581], ["O", 0.3824, 0.0416, 0.9984], ["O", 0.0876, 0.4379, 0.1071], ["O", 0.1204, 0.0346, 0.4053], ["Hf", 0.2143, 0.7643, 0.8582], ["Hf", 0.7774, 0.2467, 0.5479], ["Ge", 0.0485, 0.0538, 0.5462], ["Ge", 0.3649, 0.6633, 0.2053], ["O", 0.1351, 0.8995, 0.9383], ["O", 0.2794, 0.8206, 0.4555], ["O", 0.3559, 0.5209, 0.1311], ["Hf", 0.7563, 0.921, 0.8667], ["O", 0.0999, 0.6587, 0.9604], ["Hf", 0.5283, 0.1478, 0.6789], ["Hf", 0.207, 0.5052, 0.0004], ["O", 0.9993, 0.9064, 0.5894], ["O", 0.272, 0.9914, 0.228], ["O", 0.7811, 0.563, 0.318], ["O", 0.7057, 0.2485, 0.71], ["O", 0.2627, 0.2832, 0.4581], ["O", 0.456, 0.6634, 0.3308], ["O", 0.3999, 0.2731, 0.7243], ["Hf", 0.3817, 0.3713, 0.5728], ["Ge", 0.866, 0.0644, 0.1038], ["O", 0.5275, 0.2729, 0.5371], ["O", 0.1409, 0.4424, 0.8448], ["O", 0.5906, 0.8689, 0.9451], ["Ge", 0.801, 0.6021, 0.8557], ["O", 0.3865, 0.834, 0.8834], ["O", 0.2482, 0.1903, 0.1449], ["O", 0.8482, 0.9233, 0.0316], ["O", 0.9022, 0.5337, 0.7668], ["Ge", 0.4696, 0.7308, 0.9806], ["Hf", 0.1617, 0.8549, 0.3096], ["O", 0.4208, 0.0648, 0.5417], ["O", 0.6116, 0.687, 0.5181], ["O", 0.3317, 0.3694, 0.9469], ["O", 0.6394, 0.439, 0.1609], ["O", 0.8626, 0.3316, 0.2034], ["O", 0.2169, 0.7045, 0.2341], ["Hf", 0.6355, 0.8714, 0.5575], ["O", 0.8527, 0.7587, 0.8868], ["O", 0.0562, 0.5458, 0.5639], ["Hf", 0.984, 0.782, 0.035], ["O", 0.4083, 0.0192, 0.7525], ["Hf", 0.4243, 0.1152, 0.156], ["O", 0.6947, 0.237, 0.3818], ["O", 0.9128, 0.13, 0.5344], ["O", 0.0169, 0.5032, 0.3418], ["O", 0.6565, 0.074, 0.5652], ["O", 0.4171, 0.7818, 0.1142], ["Hf", 0.8737, 0.5352, 0.4605], ["Hf", 0.728, 0.2416, 0.886], ["Hf", 0.5011, 0.4279, 0.0284], ["Hf", 0.2209, 0.1686, 0.3218], ["O", 0.7212, 0.8775, 0.7077], ["Ge", 0.9199, 0.8147, 0.4889], ["O", 0.6801, 0.7745, 0.1887], ["O", 0.5602, 0.9298, 0.397], ["O", 0.1526, 0.1559, 0.9084], ["O", 0.7257, 0.4576, 0.5526], ["O", 0.7885, 0.539, 0.989], ["Hf", 0.1386, 0.4266, 0.4606], ["O", 0.2062, 0.3818, 0.6447], ["Hf", 0.6967, 0.9178, 0.2816], ["O", 0.1819, 0.0707, 0.6319]]}, "run_times": ["r²SCAN and HSE06 on the channel's crystal in our DFT code (8 atoms): 8 s on 16 vCPUs (Intel Xeon).", "melt, quench and vibrations of the glass with PET-MAD, 6 runs (102 atoms): 838 to 933 s each on 4 vCPUs (Intel Xeon).", "r²SCAN relaxation of the glass in our DFT code, 6 runs (102 atoms): 213 to 309 s each on 16 vCPUs (AMD EPYC).", "levels of the glass in our DFT code, once with HSE06 and twice with dielectric-dependent PBE0, 6 runs (102 atoms): 456 to 827 s each on 16 vCPUs (AMD EPYC, Intel Xeon).", "melt and quench of the insulator on the channel with PET-MAD, 10 runs (279 atoms): 1,202 to 2,588 s each on 16 vCPUs (AMD EPYC, Intel Xeon).", "r²SCAN relaxation of the stack in our DFT code, 10 runs (375 atoms): 225 to 1,147 s each on 16 vCPUs (Intel Xeon)."]}